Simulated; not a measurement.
{"formula": "Rb4ThO4", "space_group": "C2/m", "property": "refractive index and optical absorption", "method": {"name": "r²SCAN by independent particles, moved to HSE06's gap, without excitons, local fields, phonons or spin–orbit coupling", "program": "dft", "known_error": "In our tests on 54 crystals with direct gaps over 1.2 eV, it missed the refractive index measured below the gap by 3% on average, while Abbe numbers were about a quarter too high, and absorption near the edge was often only half the measured."}, "notes": ["The onsets share the error of HSE06's gap. In our tests on 150 semiconductors to which it gave 1 to 4 eV, HSE06 missed the measured gap by 0.3 eV on average, and was up to about 1 eV too narrow in ionic ones.", "The remaining notes are on the crystal's structure and ground state.", "The gap in r²SCAN is typically 20 to 30% too narrow, by our tests.", "With spin–orbit coupling a gap in r²SCAN is usually too narrow, so it needn't be nearer the real one than the gap without."], "caution": "Some of these results are doubtful; see the notes after them.", "structure": {"cell": {"a": 13.322, "b": 3.793, "c": 9.52, "beta": 120.59}, "sites": [["Rb", "4i", 0.2072, 0, 0.8162], ["Rb", "4i", 0.3834, 0, 0.5996], ["Th", "2a", 0, 0, 0], ["O", "4i", 0.1682, 0, 0.2499], ["O", "4i", 0.4306, 0, 0.0844]], "relaxed_in": "r²SCAN", "starting_structure": "a calculated one from the Alexandria database"}, "values": {"refractive_index_at_long_wavelengths": 1.79, "electronic_permittivity": 3.19, "refractive_index_at_589_nm": 1.85, "refractive_index_at_589_nm_by_polarisation": {"at 3° from a": 1.83, "along b": 1.86, "nearly perpendicular to the ab plane": 1.87}, "birefringence_at_long_wavelengths": 0.031, "birefringence_at_589_nm": 0.04, "abbe_number": null, "onset_of_direct_absorption_at_1_per_μm_eV": 2.7, "onset_above_band_gap_eV": 0.38, "onset_of_direct_absorption_at_10_per_μm_eV": 3.5, "direct_absorption_at_589_nm_per_μm": 0, "efficiency_of_an_ideal_solar_cell_0.5_μm_thick_by_direct_absorption_percent": 7.9}, "ground_state": {"method": "r²SCAN", "program": "dft", "energy_above_hull_meV_per_atom": 15, "magnetic_order": "none"}, "notes_on_the_results": {"notes": ["Every transition is moved up by 0.82 eV, which makes the least direct gap 2.54 eV, as in HSE06. The band gap in HSE06 is 2.32 eV, and without phonons nothing is absorbed between the two.", "The transition across r²SCAN's least direct gap, at Γ, is weak: its Kane energy 2|p|²/m is 0.19 eV, as a mean over polarisations. No transition at that point up to 3.0 eV higher has a mean Kane energy of 1 eV.", "Some polarisation reaches 1 per μm at 2.55 eV, and at 2.88 eV all of them do, a spread of 0.33 eV. The first polarisation lies nearly perpendicular to the ab plane and the last along b, 90° apart.", "Up to 10 eV, the mean ε₂, smoothed by 0.1 eV, has peaks of 1.1 at 3.6 eV, 1.6 at 6.0 eV, 3.0 at 7.9 eV and 2.8 at 9.2 eV.", "The mean index rises by 0.0897 from 656 to 486 nm, for an Abbe number of 9.5, which doesn't count, since the crystal absorbs at or near those wavelengths.", "Sunlight (AM1.5G) offers 8.7 mA/cm² above the band gap of 2.32 eV, of which a film 500 nm thick on a mirror, with no reflection at its front, absorbs 4.3 by direct transitions. With only the radiative loss of a perfect absorber with that gap, a film's efficiency would be 7.9%.", "Spin–orbit coupling, which is left out, narrows the least direct gap by 0.13 eV, and may move the onsets by as much."]}, "run_times": {"this_property": ["HSE06 single point with band energies (9 atoms, 54 k-points, bands at 4 k-points): 24 s on 16 vCPUs (Intel Xeon).", "r²SCAN single point with independent-particle optics (9 atoms, 108 k-points, 87 bands, k·p interpolation between the k-points): 50 s on 4 vCPUs (Intel Xeon).", "r²SCAN single point with independent-particle optics (9 atoms, 108 k-points, 1 k-point for the optics, 28 empty bands): 22 s on 4 vCPUs (Intel Xeon).", "Together these used 11 vCPU-minutes."]}}